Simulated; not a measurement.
{"formula": "NaY(PO4)F", "space_group": "C2/m", "property": "point defect", "of": {"defect": "Na vacancy"}, "method": {"name": "DD-RSH-CAM supercell at one k-point, with the atoms held where r²SCAN left them after a search in PBEsol, and corrected for its size", "program": "VASP 6.6.1, with our DFT code for the band gap and the permittivities, and pydefect 0.10.1 for the correction"}, "notes": ["Charges from +1 to −1 were calculated, in a supercell of 64 atoms whose images lie 9.5 Å apart. There, at one mean-value k-point, away from Γ, VASP relaxed six defect structures with PBEsol, and then, with r²SCAN, the best at each charge that the defect held. A relaxation stops, often at its first step in the second functional, once it is predicted to gain under 4 meV more in the first or 8 meV in the second, and that gain is counted. One that runs out of steps may have up to 50 meV left. The size correction (after Kumagai and Oba) uses a static permittivity of 8.4 to 12.1 by axis.", "In our tests on nine oxides of Zn, Cd or main-group metals, DD-RSH-CAM's gap was always wider than the measured one, by 0.7 eV on average. So this gap may be too wide, and levels may lie nearer one edge or both than is given.", "The remaining notes are on the crystal's structure and ground state.", "The gap in r²SCAN is typically 20 to 30% too narrow, by our tests."], "caution": "Some of these results are doubtful; see the notes after them.", "structure": {"cell": {"a": 8.916, "b": 6.936, "c": 6.472, "beta": 105.99}, "sites": [["Na", "4g", 0, 0.205, 0], ["Y", "4i", 0.2172, 0, 0.6175], ["P", "4i", 0.346, 0, 0.2233], ["O", "4i", 0.2411, 0, 0.992], ["O", "4i", 0.4821, 0, 0.7744], ["O", "8j", 0.1938, 0.3243, 0.6544], ["F", "4i", 0.0192, 0, 0.3096]], "relaxed_in": "r²SCAN", "starting_structure": "a calculated one from the Materials Project"}, "values": {"host_band_gap_eV": 9.97, "stable_charges": [0, -1], "further_charges_may_be_stable": true, "transition_levels": [{"charges": "0/-1", "above_valence_band_eV": 2.41, "below_conduction_band_eV": 7.57}]}, "ground_state": {"method": "r²SCAN", "program": "our DFT code", "energy_above_hull_meV_per_atom": 2, "magnetic_order": "none"}, "notes_on_the_results": {"notes": ["VASP then ran DD-RSH-CAM on two of the defect's structures and on the perfect cell, with the atoms held. Those are the states that were stable in r²SCAN or might become so, and the hybrid hasn't tested any other charge. The valence-band top is the perfect cell's highest level, moved by r²SCAN's step from its k-point to the true top, and the gap of 10.0 eV is DD-RSH-CAM's by our DFT code. DD-RSH-CAM's share of exact exchange falls from 100% at short range to 36% at long range, which is the inverse of the crystal's electronic permittivity, and is half way between at 0.3 Å.", "As the Fermi level rises through the gap, the defect's charge goes from 0 to −1. (0/−1) lies 2.41 eV above the valence-band top and 7.57 eV below the conduction-band bottom. No positive state was found to be stable in the gap (but no starting structure put a second hole into the first one's distortion).", "Counting from the valence-band top, the study from r²SCAN's energies, in HSE06's gap of 7.5 eV, has (0/−1) at 1.62 eV. That puts (0/−1) 5.90 eV below HSE06's conduction-band bottom. That study's energy at a charge of 0 isn't plain r²SCAN's, whose self-interaction tends to spread a carrier. The trapped hole's energy is taken from its orbital, as calculated in the same structure without that carrier.", "At a charge of −1, its 2 nearest F (at first 2.42 Å away) move about 0.15 Å outwards, its 4 nearest O (at first 2.49 to 2.59 Å away) move about 0.15 Å outwards, and its nearest Na (at first 2.84 Å away) moves about 0.5 Å inwards. At a charge of 0, with one unpaired electron and 75% of the atoms' spin on one O, its 2 nearest F (at first 2.42 Å away) move about 0.15 Å outwards, its 4 nearest O (at first 2.49 to 2.59 Å away) move about 0.15 Å outwards, and its nearest Na (at first 2.84 Å away) moves about 0.5 Å inwards.", "At a charge of 0, DD-RSH-CAM leaves a force of 2.1 eV/Å, net of any in the perfect cell, on an atom, so that state might gain up to some tenths of an eV by relaxing. With self-interaction taken out, the study in r²SCAN traps a hole 1.62 eV from the valence-band top, at a charge of 0. Methods can differ by half an eV or more on such a carrier, even on one structure."], "on_the_method": {"known_error": "This sort of defect wasn't checked systematically, but donors' levels deeper than 0.1 eV were 0.4 eV from measured ones on average, and anion vacancies' 0.2 eV."}}, "run_times": {"this_property": ["Our DFT code, r²SCAN DFPT permittivity and Born charges with their ground state (16 atoms, 48 k-points, further k-points of its own for the field's response): 14 s on 4 vCPUs (Intel Xeon 6975P-C).", "Our DFT code, RPA@r²SCAN dielectric matrix at one q-point with its ground state (16 atoms, 4 k-points, 803 empty bands, 150 eV screening cutoff): 19 s on 16 vCPUs (AMD EPYC).", "Our DFT code, DD-RSH-CAM single point (16 atoms, 30 k-points): 62 s on 16 vCPUs (Intel Xeon).", "Our DFT code, DD-RSH-CAM's screened stand-in single point with band energies (16 atoms, 30 k-points, bands at 2 k-points): 44 s on 16 vCPUs (Intel Xeon).", "Our DFT code, r²SCAN single point (16 atoms, 48 k-points): 9 s on 4 vCPUs (Intel Xeon).", "Our DFT code, HSE06 single point with band energies (16 atoms, 30 k-points, bands at 2 k-points): 37 s on 16 vCPUs (Intel Xeon).", "Our DFT code, r²SCAN single point with band energies (16 atoms, 100 k-points, bands at 4 k-points): 13 s on 4 vCPUs (Intel Xeon).", "Our DFT code, r²SCAN DFPT Γ-point phonons, permittivity and Born charges with their ground state (16 atoms, 48 k-points, further k-points of its own for the field's response): 28 s on 16 vCPUs (AMD EPYC).", "pydefect, finite-size charge corrections, 15 runs: 2 to 3 s each on 4 vCPUs (Intel Xeon), summing to 37 s.", "Its runs, timed or not, include those on the perfect crystal, and the semilocal search for the defect's structures."]}}